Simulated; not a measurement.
{"formula": "BaSnO3", "space_group": "Pm-3m", "property": "the electronic and static permittivities, Born charges and optical vibrations at Γ", "method": {"name": "the dielectric response, starting from the crystal as relaxed in PBE0", "program": "our DFT code", "run_in": "PBE0", "as_run": ["Our DFT code calculated the response to a field and the vibrations at Γ by perturbation theory in PBE0, for the relaxed crystal."], "by_quantity": ["birefringence: PBE0, of the electrons alone, at long wavelengths; in size", "refractive index: PBE0, of the electrons alone, at long wavelengths"], "in_general": "Perturbation theory gives the electronic permittivity and, except in most magnets, the Born charges. Where it can't take the ground state's functional, another stands in. Harmonic vibrations give the ions' part. Against measurements, r²SCAN's electronic permittivity was typically 5% off (HSE06's 2%), at worst 31% high or 66% low, and the top frequency 3%. Across 120 crystals, r²SCAN's static permittivity was typically 4% off below 20, and 21% above. Our DFT code gives the electrons' response and force constants. A repeat uses VASP. Our own scripts take slopes where runs give only forces or Berry phases, impose symmetry and sum rules, find the modes, and apply Gonze and Lee's formulas."}, "notes": ["Our DFT code calculated the response to a field and the vibrations at Γ by perturbation theory in PBE0, for the relaxed crystal."], "values": {"electronic_permittivity": 4.07, "static_permittivity": 19.1, "refractive_index": 2.017, "birefringence": 0, "lowest_optical_vibration_at_Γ_in_cm⁻¹": 128, "highest_vibration_at_Γ_without_the_longitudinal_shift_in_cm⁻¹": 622, "highest_vibration_at_Γ_with_the_longitudinal_shift_in_cm⁻¹": 721}, "structure": {"cell": {"a": 4.121}, "sites": [["Ba", "1a", 0, 0, 0], ["Sn", "1b", 0.5, 0.5, 0.5], ["O", "3c", 0, 0.5, 0.5]], "relaxed_in": "PBE0", "starting_structure": "a measured one from the Crystallography Open Database"}, "notes_on_the_results": {"notes": ["Electronic permittivity ε∞, with the ions held: 4.07. Well below the gap and above the vibrations, the mean gives a refractive index of 2.017.", "Born charges in e, as means over directions: Ba +2.74, Sn +4.48, O −2.41 (principal values −3.33, −1.95 and −1.95).", "Static permittivity, with the ions free and the cell held: 19.1. Of the 15.1 that the ions add to the mean, 8.24 comes from the vibration at 250 cm⁻¹ (kinetic energy 72% O and 28% Sn) and 5.87 from that at 128 cm⁻¹ (55% Ba, 29% Sn and 17% O). The polar vibrations' mean frequency, weighted by what each adds and taken over inverse squares, is 174 cm⁻¹.", "Optical vibrations at Γ, without the longitudinal shift, in cm⁻¹: 128* (×3), 231 (×3), 250* (×3), 622* (×3). Those marked * are infrared-active. The lowest one's kinetic energy is 55% Ba, 29% Sn and 17% O, and the highest one's 95% O. With the field that a long polar wave brings, the highest frequency in any direction is 721 cm⁻¹, and that vibration's kinetic energy is 90% O."]}, "run_times": {"this_calculation": ["Our DFT code, PBE0 DFPT Γ-point phonons with their ground state (5 atoms, 256 k-points): 2.2 min on 16 vCPUs (Intel Xeon).", "Our DFT code, PBE0 single point (5 atoms, 54 k-points): 4 s on 16 vCPUs (Intel Xeon).", "Our DFT code, PBE0 DFPT permittivity and Born charges with their ground state, 2 runs (5 atoms): 27 s (54 k-points) and 39 s (256 k-points) on 16 vCPUs (Intel Xeon).", "Together these used 54 vCPU-minutes."]}}